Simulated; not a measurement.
{"formula": "MnInMoF6", "space_group": "P-31c", "property": "phonon spectrum", "method": {"name": "harmonic phonons by finite displacements in r²SCAN+U", "program": "The DFT code for the forces and phonopy 4.13 for the interpolation, with our own scripts for the force constants and sums", "known_error": "In our tests of r²SCAN on magnetic insulators, mostly with a U, the highest optical frequency at Γ, without any longitudinal shift, was typically 1% from the measured one and at worst 35% (17 crystals), and the entropy, which lacks the spins' part, up to 22% too low (4)."}, "notes": ["The force constants are from frozen waves at 4 distinct wavevectors, on a superlattice that is at least 11 Å across.", "The LO–TO splitting is from Born charges and ε∞ found by perturbation theory with PBEsol+U, on the crystal as relaxed in PBEsol+U, with a U of 3.9 eV on Mn and 4.38 eV on Mo, so the longitudinal modes and the highest frequency are less sure than the rest.", "The optical frequencies at Γ are without the shift of the longitudinal modes.", "The sums over the modes are given whether or not the crystal survives to each temperature, and leave out anharmonicity, thermal expansion and the spins' part.", "An instability between the calculated wavevectors could be missed, as could a weak one to a uniform strain.", "The Debye temperature is that of a Debye spectrum with the same mean frequency, and can lie far from the usual one, which rests on the sound waves.", "The dispersion's lines are in the reciprocal axes of the conventional cell, and run from Γ up to the wave that doubles the primitive cell. A point with * is interpolated, which is least sure for the lowest branches, and can make a real mode imaginary. At ζ = 0 the longitudinal modes have their shift for that direction.", "The remaining notes are on the crystal's structure and ground state.", "The gap in r²SCAN+U may be too narrow, but a U on Mo or W can also open a gap in a crystal that is really a metal.", "r²SCAN+U can choose the wrong magnetic order, or give one to a crystal that really has none."], "caution": "The crystal's structure or ground state is in some doubt; see the notes after the results.", "structure": {"cell": {"a": 5.67, "c": 11.472}, "sites": [["Mn", "2c", "1/3", "2/3", 0.25], ["In", "2b", 0, 0, 0], ["Mo", "2d", "2/3", "1/3", 0.25], ["F", "12i", 0.0079, 0.3717, 0.6551]], "relaxed_in": "r²SCAN+U (U = 1.7 eV on Mn and 2.7 eV on Mo)", "starting_structure": "a calculated one from the Alexandria database"}, "values": {"has_imaginary_modes": false, "highest_frequency_cm-1": 498, "optical_frequencies_at_gamma_cm-1": [37, 37, 47, 47, 54, 56, 58, 58, 88, 99, 106, 106, 109, 112, 112, 130, 148, 152, 164, 167, 167, 170, 170, 218, 218, 222, 222, 230, 230, 243, 243, 287, 303, 324, 324, 331, 331, 369, 371, 398, 398, 406, 406, 420, 420, 420, 429, 429, 488, 488, 494], "highest_longitudinal_frequency_at_gamma_cm-1": 496, "frequencies_at_zone_boundary_cm-1": {"M": [22, 28, 31, 40, 48, 48, 52, 57, 58, 58, 65, 66, 106, 112, 115, 115, 127, 131, 135, 136, 137, 144, 158, 159, 160, 162, 200, 201, 221, 225, 243, 249, 257, 261, 281, 294, 324, 333, 335, 351, 354, 368, 401, 403, 412, 416, 418, 426, 426, 441, 461, 486, 492, 498], "A": [22, 22, 22, 22, 36, 36, 54, 54, 54, 54, 92, 92, 109, 109, 109, 109, 109, 109, 139, 139, 161, 161, 169, 169, 169, 169, 220, 220, 220, 220, 237, 237, 237, 237, 303, 303, 328, 328, 328, 328, 370, 370, 401, 401, 401, 401, 425, 425, 425, 425, 488, 488, 494, 494], "L": [29, 29, 40, 40, 45, 45, 50, 50, 59, 59, 68, 68, 109, 109, 117, 117, 129, 129, 135, 135, 140, 140, 158, 158, 162, 162, 201, 201, 223, 223, 247, 247, 257, 257, 287, 287, 328, 328, 344, 344, 361, 361, 404, 404, 414, 414, 418, 418, 434, 434, 477, 477, 493, 493]}, "dispersion_cm-1": {"(ζ, 0, 0)": {"ζ = 0": [0, 0, 0, 37, 37, 47, 47, 54, 56, 58, 76, 88, 99, 106, 106, 109, 112, 112, 130, 148, 152, 164, 167, 170, 170, 172, 218, 219, 222, 222, 230, 236, 243, 243, 287, 303, 324, 331, 331, 351, 369, 371, 398, 400, 406, 406, 420, 420, 429, 429, 488, 488, 494, 496], "ζ = 1/4*": [13, 24, 33, 37, 48, 53, 55, 57, 57, 63, 77, 86, 86, 91, 105, 109, 114, 121, 132, 140, 145, 154, 167, 172, 172, 176, 204, 207, 217, 219, 242, 247, 247, 247, 286, 297, 327, 330, 335, 349, 361, 368, 402, 402, 404, 412, 418, 427, 429, 448, 465, 488, 491, 497], "ζ = 1/2": [22, 28, 31, 40, 48, 48, 52, 57, 58, 58, 65, 66, 106, 112, 115, 115, 127, 131, 135, 136, 137, 144, 158, 159, 160, 162, 200, 201, 221, 225, 243, 249, 257, 261, 281, 294, 324, 333, 335, 351, 354, 368, 401, 403, 412, 416, 418, 426, 426, 441, 461, 486, 492, 498]}, "(ζ, ζ, 0)": {"ζ = 0": [0, 0, 0, 37, 37, 47, 47, 54, 56, 58, 76, 88, 99, 106, 106, 109, 112, 112, 130, 148, 152, 164, 167, 170, 170, 172, 218, 219, 222, 222, 230, 236, 243, 243, 287, 303, 324, 331, 331, 351, 369, 371, 398, 400, 406, 406, 420, 420, 429, 429, 488, 488, 494, 496], "ζ = 1/3*": [44, 44, 45, 48, 49, 49, 52, 52, 57, 57, 65, 67, 103, 106, 112, 112, 119, 119, 136, 136, 142, 144, 144, 163, 186, 186, 189, 189, 209, 212, 251, 251, 258, 272, 285, 285, 326, 336, 341, 341, 359, 359, 396, 408, 408, 414, 414, 416, 438, 465, 465, 466, 494, 494], "ζ = 1/2": [22, 28, 31, 40, 48, 48, 52, 57, 58, 58, 65, 66, 106, 112, 115, 115, 127, 131, 135, 136, 137, 144, 158, 159, 160, 162, 200, 201, 221, 225, 243, 249, 257, 261, 281, 294, 324, 333, 335, 351, 354, 368, 401, 403, 412, 416, 418, 426, 426, 441, 461, 486, 492, 498]}, "(0, 0, ζ)": {"ζ = 0": [0, 0, 0, 37, 37, 47, 47, 54, 58, 58, 88, 89, 106, 106, 109, 110, 112, 112, 137, 148, 152, 164, 167, 167, 170, 170, 218, 218, 222, 222, 230, 230, 243, 243, 303, 303, 324, 324, 331, 331, 369, 371, 398, 398, 406, 406, 420, 420, 429, 429, 488, 488, 488, 494], "ζ = 1/4*": [12, 12, 20, 32, 32, 49, 50, 50, 57, 57, 90, 90, 107, 107, 109, 110, 111, 111, 137, 143, 157, 163, 167, 167, 170, 170, 218, 218, 221, 221, 232, 232, 241, 241, 303, 303, 325, 325, 330, 330, 369, 370, 399, 399, 405, 405, 422, 422, 428, 428, 488, 488, 491, 495], "ζ = 1/2": [22, 22, 22, 22, 36, 36, 54, 54, 54, 54, 92, 92, 109, 109, 109, 109, 109, 109, 139, 139, 161, 161, 169, 169, 169, 169, 220, 220, 220, 220, 237, 237, 237, 237, 303, 303, 328, 328, 328, 328, 370, 370, 401, 401, 401, 401, 425, 425, 425, 425, 488, 488, 494, 494]}}, "density_of_states": {"bin_width_cm-1": 25, "percent_of_modes": [2, 9, 10, 4, 8, 8, 7, 3, 6, 4, 3, 4, 0, 7, 4, 1, 9, 5, 2, 6]}, "mean_frequency_cm-1": 227, "mean_frequency_by_element_cm-1": {"Mn": 195, "In": 54, "Mo": 219, "F": 263}, "debye_temperature_of_the_mean_frequency_K": 436, "widest_gap_cm-1": 24, "branch_groups": [{"branches": 36, "range_cm-1": [0, 303], "kinetic_energy_percent": {"F": 59, "In": 17, "Mn": 13, "Mo": 11}}, {"branches": 6, "range_cm-1": [323, 371], "kinetic_energy_percent": {"F": 81, "Mn": 18}}, {"branches": 12, "range_cm-1": [395, 498], "kinetic_energy_percent": {"F": 83, "Mo": 16}}], "zero_point_energy_meV_per_atom": 42.2, "vibrational_free_energy_meV_per_atom": {"50 K": 41, "100 K": 37, "200 K": 18, "298 K": -10, "600 K": -136, "1000 K": -361}, "vibrational_entropy_J_per_K_mol_atoms": {"50 K": 5.2, "100 K": 11.9, "200 K": 23.1, "298 K": 31.4, "600 K": 47.6, "1000 K": 60.1}, "isochoric_heat_capacity_J_per_K_mol_atoms": {"50 K": 7.1, "100 K": 12.8, "200 K": 19.3, "298 K": 21.9, "600 K": 24.1, "1000 K": 24.6}, "isochoric_specific_heat_at_298_K_J_per_g_K": 0.52, "mean_on_site_force_constant_N_per_m": {"Mn": 160, "In": 24, "Mo": 428, "F": 99}, "rms_displacement_along_one_axis_at_298_K_Å": {"Mn": 0.153, "In": 0.181, "Mo": 0.14, "F": 0.182}, "rms_displacement_along_one_axis_at_0_K_Å": {"Mn": 0.052, "In": 0.056, "Mo": 0.044, "F": 0.074}, "rms_displacement_by_axis_at_298_K_Å": {"Mn": {"c": 0.196, "perpendicular to c": 0.127}, "In": {"c": 0.181, "perpendicular to c": 0.18}, "Mo": {"c": 0.17, "perpendicular to c": 0.122}, "F": {"c": 0.208, "perpendicular to c": 0.168}}}, "ground_state": {"method": "r²SCAN+U", "program": "dft", "energy_above_hull_meV_per_atom": 65, "magnetic_order": "ferromagnetic", "kind_of_order_is_decided_in_this_method": false}, "notes_on_the_results": {"notes": ["The zone's boundary is listed only where a wave doubles the cell. The softest mode there has 47% of its kinetic energy on In, 24% on F and 23% on Mn.", "The forces are those of its calculated ferromagnetic order at 0 K.", "The remaining notes are on the crystal's structure and ground state.", "The lowest calculated mixture of competing phases rests on the fitted energy of Mo, with which that metal's compounds are usually off by 0.1 eV for each of its atoms, and seldom by over 0.3. Alloys and other metal-rich compounds of Mo are left out in r²SCAN+U, and one of them might lower the mixture.", "The magnetic order is undecided, since the lowest states are too close to rank with confidence.", "The gap depends on the order: in r²SCAN+U and on the same k-points, another state, with opposed spins and no net moment, has a gap that is 0.28 eV wider."]}, "run_times": {"this_property": ["r²SCAN+U single point (18 atoms, 32 k-points, spin-polarised): 39 s on 4 vCPUs (Intel Xeon).", "r²SCAN+U single point, 47 runs (spin-polarised): from 9 s (18 atoms, 32 k-points) to 87 s (36 atoms, 16 k-points) on 16 vCPUs, summing to 24 min.", "PBEsol+U single point (18 atoms, 32 k-points, spin-polarised): 18 s on 4 vCPUs (Intel Xeon).", "PBEsol+U relaxation (18 atoms, 32 k-points, spin-polarised, 7 steps): 53 s on 4 vCPUs (Intel Xeon).", "PBEsol+U relaxation (18 atoms, 150 k-points, spin-polarised, 2 steps): 11 s on 16 vCPUs (Intel Xeon).", "PBEsol+U single point with band energies, 3 runs (18 atoms, 150 k-points, spin-polarised): from 8 s (bands at 21 k-points) to 15 s (bands at 37 k-points) on 16 vCPUs, summing to 37 s.", "PBEsol+U DFPT permittivity and Born charges with their ground state (18 atoms, 32 k-points, further k-points of its own for the field's response, spin-polarised): 24 s on 16 vCPUs (AMD EPYC).", "phonopy, phonon spectrum and thermal properties from given force constants (18 atoms): 5 s on 4 vCPUs (AMD EPYC).", "phonopy, phonon density of states from given force constants (18 atoms): 3 s on 4 vCPUs (AMD EPYC).", "phonopy, phonon dispersion from given force constants (18 atoms): 2 s on 4 vCPUs (AMD EPYC).", "Together these used 7.0 vCPU-hours."]}}